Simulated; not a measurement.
{"series": "Ions by the loss of Cl from TiCl(NMe2)ₙ, in the gas", "what_changes": "the number of NMe2 ligands, n", "about": "These values are gathered from the members' own records, and the series may have further members that aren't given here. A pair of members is compared in the methods that have both. The methods disagree on it if two put it in opposite orders, each by more than any stated margin, and it's otherwise too close to tell if one is within that margin. Signs are counted likewise. A percentage is null where the mean size is within the margin. Agreement between methods doesn't show that they're right.", "quantities": [{"quantity": "the threshold at 0 K of dissociative attachment, with the electron on what is lost, in eV", "methods_and_checks": ["A threshold is the least energy that an electron has to bring for the parts at rest, with no barrier or resonance calculated, and a negative one means that the step gives out energy. Single points in PySCF, in a triple-zeta basis with diffuse functions (quadruple zeta for CCSD(T)), on ωB97X-D3(BJ) structures, with a shared spin–orbit shift and, unless the value is vertical, zero-point energy. A member may never have been made. Each ion has the lowest form that any start reached. Other isomers weren't searched for, and may lie lower. Thresholds of attachment aren't checked against measurements."], "members": [{"member": "e⁻ + TiCl → Ti + Cl⁻", "note": "The methods disagree on the spin of Ti: the quintet is lower in r²SCAN-D4, by up to 0.37 eV. The relaxed Ti is taken as the triplet in every method.", "ωB97M-V": 0.75, "PBE0-D3(BJ)": 1.18, "r²SCAN-D4": 1.58, "B2GP-PLYP-D3(BJ)": 0.77, "CCSD(T)": 0.7}, {"member": "e⁻ + TiCl(NMe2) → Ti(NMe2) + Cl⁻", "note": "The doublet of Ti(NMe2) lies too close to its quartet to be sure of its spin.", "ωB97M-V": 1.56, "PBE0-D3(BJ)": 1.55, "r²SCAN-D4": 1.61, "B2GP-PLYP-D3(BJ)": 1.66, "CCSD(T)": 1.72}, {"member": "e⁻ + TiCl(NMe2)2 → Ti(NMe2)2 + Cl⁻", "ωB97M-V": 1.56, "PBE0-D3(BJ)": 1.54, "r²SCAN-D4": 1.56, "B2GP-PLYP-D3(BJ)": 1.67}], "agreement": {"margin": 0.05, "all methods": {"on_each_member's_sign": {"agree": 3, "disagree": 0}, "on_each_pair's_order": {"agree": 0, "disagree": 0, "too_close_to_tell": 3}}, "PBE0-D3(BJ) against ωB97M-V": {"on_each_member's_sign": {"agree": 3, "disagree": 0}, "on_each_pair's_order": {"agree": 2, "disagree": 0, "too_close_to_tell": 1}, "mean_difference": 0.133, "mean_absolute_difference_as_percent_of_the_mean_size": 11.9, "mean_absolute_difference_in_changes_between_members_as_percent_of_their_mean_size": 55.6}, "r²SCAN-D4 against ωB97M-V": {"on_each_member's_sign": {"agree": 3, "disagree": 0}, "on_each_pair's_order": {"agree": 0, "disagree": 0, "too_close_to_tell": 3}, "mean_difference": 0.293, "mean_absolute_difference_as_percent_of_the_mean_size": 22.7, "mean_absolute_difference_in_changes_between_members_as_percent_of_their_mean_size": 102.5}, "B2GP-PLYP-D3(BJ) against ωB97M-V": {"on_each_member's_sign": {"agree": 3, "disagree": 0}, "on_each_pair's_order": {"agree": 2, "disagree": 0, "too_close_to_tell": 1}, "mean_difference": 0.0767, "mean_absolute_difference_as_percent_of_the_mean_size": 5.9, "mean_absolute_difference_in_changes_between_members_as_percent_of_their_mean_size": 11.1}, "CCSD(T) against ωB97M-V": {"on_each_member's_sign": {"agree": 2, "disagree": 0}, "on_each_pair's_order": {"agree": 1, "disagree": 0}, "mean_difference": 0.055, "mean_absolute_difference_as_percent_of_the_mean_size": 9.1, "mean_absolute_difference_in_changes_between_members_as_percent_of_their_mean_size": 25.9}}}, {"quantity": "the threshold at 0 K of dissociative ionisation, in eV", "methods_and_checks": ["A threshold is the least energy that an electron has to bring for the parts at rest, with no barrier or resonance calculated, and a negative one means that the step gives out energy. Single points in PySCF, in a triple-zeta basis with diffuse functions (quadruple zeta for CCSD(T)), on ωB97X-D3(BJ) structures, with a shared spin–orbit shift and, unless the value is vertical, zero-point energy. A member may never have been made. Each ion has the lowest form that any start reached. Other isomers weren't searched for, and may lie lower. The check that follows covers only the members that are marked as within it. On 16 measured thresholds of dissociative ionisation (of halomethanes, three hydrides and three carbonyls), ωB97M-V is off by a mean of 0.25 eV (2.1%), which passes the limit of 3% that was set beforehand, as do its trends."], "members": [{"member": "e⁻ + TiCl → Ti⁺ + Cl + 2 e⁻", "note": "ωB97M-V is 0.38 eV from CCSD(T) for this value, so the main value is unsure.", "ωB97M-V": 10.93, "PBE0-D3(BJ)": 11.12, "r²SCAN-D4": 11.27, "B2GP-PLYP-D3(BJ)": 11.09, "CCSD(T)": 11.31}, {"member": "e⁻ + TiCl(NMe2) → Ti(NMe2)⁺ + Cl + 2 e⁻", "note": "In B2GP-PLYP-D3(BJ), Ti(NMe2)⁺ slid away from the electronic state that it started in.", "ωB97M-V": 10.95, "PBE0-D3(BJ)": 10.97, "r²SCAN-D4": 11.04, "B2GP-PLYP-D3(BJ)": 11.06, "CCSD(T)": 11.15}, {"member": "e⁻ + TiCl(NMe2)2 → Ti(NMe2)2⁺ + Cl + 2 e⁻", "ωB97M-V": 10.85, "PBE0-D3(BJ)": 10.78, "r²SCAN-D4": 10.9, "B2GP-PLYP-D3(BJ)": 10.83}], "agreement": {"margin": 0.05, "all methods": {"on_each_member's_sign": {"agree": 3, "disagree": 0}, "on_each_pair's_order": {"agree": 2, "disagree": 0, "too_close_to_tell": 1}}, "PBE0-D3(BJ) against ωB97M-V": {"on_each_member's_sign": {"agree": 3, "disagree": 0}, "on_each_pair's_order": {"agree": 2, "disagree": 0, "too_close_to_tell": 1}, "mean_difference": 0.0467, "mean_absolute_difference_as_percent_of_the_mean_size": 0.9, "mean_absolute_difference_in_changes_between_members_as_percent_of_their_mean_size": 260.0}, "r²SCAN-D4 against ωB97M-V": {"on_each_member's_sign": {"agree": 3, "disagree": 0}, "on_each_pair's_order": {"agree": 2, "disagree": 0, "too_close_to_tell": 1}, "mean_difference": 0.16, "mean_absolute_difference_as_percent_of_the_mean_size": 1.5, "mean_absolute_difference_in_changes_between_members_as_percent_of_their_mean_size": 290.0}, "B2GP-PLYP-D3(BJ) against ωB97M-V": {"on_each_member's_sign": {"agree": 3, "disagree": 0}, "on_each_pair's_order": {"agree": 2, "disagree": 0, "too_close_to_tell": 1}, "mean_difference": 0.0833, "mean_absolute_difference_as_percent_of_the_mean_size": 0.9, "mean_absolute_difference_in_changes_between_members_as_percent_of_their_mean_size": 180.0}, "CCSD(T) against ωB97M-V": {"on_each_member's_sign": {"agree": 2, "disagree": 0}, "on_each_pair's_order": {"agree": 0, "disagree": 0, "too_close_to_tell": 1}, "mean_difference": 0.29, "mean_absolute_difference_as_percent_of_the_mean_size": 2.7, "mean_absolute_difference_in_changes_between_members_as_percent_of_their_mean_size": null}}}, {"quantity": "the threshold at 0 K of dissociative attachment, with the electron on what remains, in eV", "methods_and_checks": ["A threshold is the least energy that an electron has to bring for the parts at rest, with no barrier or resonance calculated, and a negative one means that the step gives out energy. Single points in PySCF, in a triple-zeta basis with diffuse functions (quadruple zeta for CCSD(T)), on ωB97X-D3(BJ) structures, with a shared spin–orbit shift and, unless the value is vertical, zero-point energy. A member may never have been made. Each ion has the lowest form that any start reached. Other isomers weren't searched for, and may lie lower. Thresholds of attachment aren't checked against measurements."], "members": [{"member": "e⁻ + TiCl → Ti⁻ + Cl", "ωB97M-V": 4.27, "PBE0-D3(BJ)": 4.32, "r²SCAN-D4": 4.32, "B2GP-PLYP-D3(BJ)": 4.39, "CCSD(T)": 4.33}, {"member": "e⁻ + TiCl(NMe2) → Ti(NMe2)⁻ + Cl", "ωB97M-V": 4.37, "PBE0-D3(BJ)": 4.51, "r²SCAN-D4": 4.7, "B2GP-PLYP-D3(BJ)": 4.48, "CCSD(T)": 4.37}, {"member": "e⁻ + TiCl(NMe2)2 → Ti(NMe2)2⁻ + Cl", "note": "In the reference determinant of B2GP-PLYP-D3(BJ), Ti(NMe2)2⁻ is a mixture of spins (⟨S²⟩ is 1.41, against 0.75 for a pure doublet), which makes B2GP-PLYP-D3(BJ) less sure.", "ωB97M-V": 4.75, "PBE0-D3(BJ)": 4.81, "r²SCAN-D4": 4.95, "B2GP-PLYP-D3(BJ)": 5.0}], "agreement": {"margin": 0.05, "all methods": {"on_each_member's_sign": {"agree": 3, "disagree": 0}, "on_each_pair's_order": {"agree": 2, "disagree": 0, "too_close_to_tell": 1}}, "PBE0-D3(BJ) against ωB97M-V": {"on_each_member's_sign": {"agree": 3, "disagree": 0}, "on_each_pair's_order": {"agree": 3, "disagree": 0}, "mean_difference": 0.0833, "mean_absolute_difference_as_percent_of_the_mean_size": 1.9, "mean_absolute_difference_in_changes_between_members_as_percent_of_their_mean_size": 18.7}, "r²SCAN-D4 against ωB97M-V": {"on_each_member's_sign": {"agree": 3, "disagree": 0}, "on_each_pair's_order": {"agree": 3, "disagree": 0}, "mean_difference": 0.193, "mean_absolute_difference_as_percent_of_the_mean_size": 4.3, "mean_absolute_difference_in_changes_between_members_as_percent_of_their_mean_size": 58.3}, "B2GP-PLYP-D3(BJ) against ωB97M-V": {"on_each_member's_sign": {"agree": 3, "disagree": 0}, "on_each_pair's_order": {"agree": 3, "disagree": 0}, "mean_difference": 0.16, "mean_absolute_difference_as_percent_of_the_mean_size": 3.6, "mean_absolute_difference_in_changes_between_members_as_percent_of_their_mean_size": 29.2}, "CCSD(T) against ωB97M-V": {"on_each_member's_sign": {"agree": 2, "disagree": 0}, "on_each_pair's_order": {"agree": 0, "disagree": 0, "too_close_to_tell": 1}, "mean_difference": 0.03, "mean_absolute_difference_as_percent_of_the_mean_size": 0.7, "mean_absolute_difference_in_changes_between_members_as_percent_of_their_mean_size": 60.0}}}]}